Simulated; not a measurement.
{"formula": "Zr3CoNiPdAl3", "space_group": "P-6", "property": "surface energy and work function", "of": {"face": "(1 1 -2 1)", "terminations": ["CoPd, with Zr at 0.17 Å beneath it as cut", "NiAl, with Zr at 0.47 Å beneath it as cut"]}, "method": {"name": "r²SCAN on a slab", "program": "dft", "known_error": "In our r²SCAN tests on four faces of Fe and Ni, work functions were 0.25 to 1.0 eV too low, and Fe's mean surface energy matched measurement; other magnets' are untested."}, "notes": ["The slab was started in the crystal's magnetic order, and no other was tried at the face.", "The surface stress is rough: in our test on one face of a metal, it went from 0.8 to 1.9 N/m with the mesh and the thickness.", "The moments are sizes, for each element's outermost atoms, however deep those lie. Each is within a sphere whose radius is about 0.4 of its atom's shortest bond, so a change in that bond at the face changes the value by that alone.", "The slab's two sides differ, so its energy and stress are their means, and any pair of numbers is in the order of the terminations.", "The slab is bare and stoichiometric. A learned potential (PET-OMat) chose its cut and starting positions, from which r²SCAN relaxed it, with its middle held. A reconstruction may have been missed, and no other thickness was tried.", "The remaining notes are on the crystal's structure and ground state.", "r²SCAN can give a metal moments that are too large, or that the real one lacks, and can choose the wrong order."], "caution": "Some of these results are doubtful; see the notes after them.", "values": {"mean_surface_energy_J_per_m2": 1.9, "work_function_eV": [4.05, 4.29], "mean_tensile_surface_stress_averaged_over_directions_N_per_m": 1.8, "outer_atoms_move_out_from_slab_middle_A": [{"Co": -0.27, "Pd": -0.05}, {"Ni": -0.33, "Al": -0.19}], "moment_within_spheres_of_topmost_atoms_μB": [{"Co": 0.23}, {"Co": 0.55}], "their_moment_within_spheres_in_the_crystal_μB": [{"Co": 0.71}, {"Co": 0.7}]}, "structure": {"cell": {"a": 7.071, "c": 3.405}, "sites": [["Zr", "3j", 0.3138, 0.0627, 0], ["Co", "1b", 0, 0, 0.5], ["Ni", "1c", "1/3", "2/3", 0], ["Pd", "1f", "2/3", "1/3", 0.5], ["Al", "3k", 0.0846, 0.6632, 0.5]], "relaxed_in": "r²SCAN", "starting_structure": "a calculated one from the Open Quantum Materials Database", "slab": {"atoms": 72, "thickness_A": 19.6, "surface_cell": {"a": 7.85, "b": 7.85, "gamma": 77.4}}}, "ground_state": {"method": "r²SCAN", "program": "dft", "energy_above_hull_meV_per_atom": 0, "magnetic_order": "antiferromagnetic"}, "notes_on_the_results": {"notes": ["Those differ slightly, which adds to the error of any difference between the runs, and can by itself fail a check.", "The cut breaks 15.0 Zr–Al (2.99 to 3.07 Å), 8.3 Zr–Zr (3.40 to 3.53 Å), 5.0 Ni–Al (2.44 Å), 5.0 Zr–Co (2.64 Å), 5.0 Zr–Pd (2.83 Å), 1.7 Co–Al (2.73 Å), 1.7 Pd–Al (2.70 Å) and 1.7 Zr–Ni (2.88 Å) bonds per nm², for the two new faces together.", "Another cut of this face gives 1.9 J/m², as the mean of its two sides.", "The remaining notes are on the crystal's structure and ground state.", "In its magnetic order, a distortion shifts atoms by up to 0.02 Å, which is averaged out in the structure that is given."]}, "run_times": {"this_property": ["The learned potential PET-OMat, first guess at the structure, which DFT may not use (36 atoms): 12 s on 4 vCPUs (AMD EPYC).", "The learned potential PET-OMat, screening and relaxations of candidate slabs, 5 runs: from 10 s (at most 96 atoms) to 2.6 min (at most 96 atoms, 5 faces) on 16 vCPUs (AMD EPYC), summing to 7.7 min.", "r²SCAN relaxation in a fixed cell (72 atoms, 25 k-points, spin-polarised, cell with vacuum, 10 steps): 5.9 h on 16 vCPUs (Intel Xeon).", "r²SCAN single point, 8 runs (spin-polarised): from 4.2 min (36 atoms, 7×7×7 k-mesh) to 30 min (72 atoms, 35 k-points, cell with vacuum) on 16 vCPUs, summing to 1.9 h.", "r²SCAN relaxation in a fixed cell, 3 runs (72 atoms, spin-polarised, cell with vacuum): from 8.8 min (15 k-points, 5 steps) to 55 min (25 k-points, 11 steps) on 16 vCPUs, summing to 75 min.", "r²SCAN relaxation in a fixed cell (108 atoms, 9 k-points, spin-polarised, cell with vacuum, 6 steps): 21 min on 32 vCPUs (Intel Xeon).", "Together these used 159 vCPU-hours.", "These runs were for 5 cuts of its faces together."]}}